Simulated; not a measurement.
{"formula": "C9H4Cl6O4", "space_group": "P2_1", "property": "band gap", "method": {"name": "HSE06, without phonons or spin–orbit coupling, but for the values that name the coupling", "program": "dft", "known_error": "In our tests on crystals of molecules or rare-gas atoms, HSE06's gap was 2 to 4.6 eV narrower than our G₀W₀'s and 3.8 narrower than one measured band gap, though 0.3 above one edge of absorption."}, "notes": ["HSE06's band edges were sought on its k-mesh, at points where the ground state's bands lie at or near their edges, and where its own levels pointed to a narrower gap. So a place that symmetry doesn't fix is usually taken from those bands, and is only rough.", "Coordinates of k are in the reciprocal axes of the conventional cell."], "values": {"band_gap_eV": 4.94, "gap_type": "indirect, but nearly direct", "valence_top_at": "Γ", "conduction_bottom_at": "zone-boundary point k = (0.5, 0, 0)", "least_direct_gap_eV": 4.95, "least_direct_gap_at": "near k = (0.11, 0, 0.44)", "band_gap_with_spin_orbit_eV": 4.94}, "structure": {"cell": {"a": 7.356, "b": 7.81, "c": 11.836, "beta": 101.8}, "sites": [["C", "2a", 0.0825, 0, 0.287], ["C", "2a", 0.1672, 0.978, 0.1015], ["C", "2a", 0.1854, 0.1045, 0.2064], ["C", "2a", 0.1943, 0.8004, 0.1648], ["C", "2a", 0.2224, 0.8478, 0.2943], ["C", "2a", 0.3057, 0.0168, 0.0273], ["C", "2a", 0.341, 0.6901, 0.1289], ["C", "2a", 0.382, 0.0981, 0.2785], ["C", "2a", 0.4035, 0.9457, 0.3321], ["H", "2a", 0.0271, 0.9894, 0.05], ["H", "2a", 0.0636, 0.7307, 0.1403], ["H", "2a", 0.3351, 0.1136, 0.8839], ["H", "2a", 0.3759, 0.5664, -0.0049], ["O", "2a", 0.2351, 0.093, 0.9294], ["O", "2a", 0.2768, 0.6329, 0.0237], ["O", "2a", 0.4702, 0.9797, 0.0583], ["O", "2a", 0.4951, 0.659, 0.1862], ["Cl", "2a", 0.0825, 0.1002, 0.4206], ["Cl", "2a", 0.0963, 0.3091, 0.1679], ["Cl", "2a", 0.1488, 0.4454, 0.7765], ["Cl", "2a", 0.1861, 0.6767, 0.3819], ["Cl", "2a", 0.4138, 0.3693, 0.572], ["Cl", "2a", 0.4649, 0.7604, 0.715]], "relaxed_in": "r²SCAN+rVV10", "starting_structure": "a measured one from the Crystallography Open Database"}, "ground_state": {"method": "r²SCAN+rVV10", "program": "dft", "energy_above_hull_meV_per_atom": 182, "band_gap_eV": 3.93, "magnetic_order": "none"}, "notes_on_the_results": {"notes": ["Spin–orbit coupling doesn't change the gap in r²SCAN on this structure, and so is taken not to change HSE06's."]}, "run_times": {"this_property": ["HSE06 single point with band energies (46 atoms, 12 k-points, bands at 7 k-points): 48 s on 32 vCPUs (Intel Xeon).", "r²SCAN single point, 2 runs (46 atoms): 7 s (18 k-points) and 35 s (60 k-points) on 16 vCPUs.", "r²SCAN single point with band energies, 2 runs (46 atoms, 18 k-points): 28 s (bands at 69 k-points) and 39 s (bands at 37 k-points) on 16 vCPUs.", "r²SCAN+SOC single point with band energies (46 atoms, 18 k-points, with a search for the band edges over many further k-points): 5.9 min on 16 vCPUs (Intel Xeon).", "Together these used 2.5 vCPU-hours.", "Of these, the runs added for a study of the band edges with spin–orbit coupling (methods run: r²SCAN, r²SCAN+SOC) used 2.1 vCPU-hours.", "A calculation may also rest on runs that weren't added for it."]}}